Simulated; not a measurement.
{"formula": "Ag2SnCl6", "space_group": "R-3", "property": "lattice thermal conductivity", "of": {"temperature_K": 600}, "method": {"name": "the phonons' Boltzmann equation with three-phonon, four-phonon and isotope scattering, and wave-like tunnelling between branches, on forces from r²SCAN+rVV10", "program": "The DFT code, phono3py 4.13 and FourPhonon 1.3, with our own scripts for the force constants", "known_error": "In our tests near 300 K, some in PBEsol, crystals that were too anharmonic for this method or had imaginary modes came out at 0.3 to 4 times the measured value."}, "notes": ["The crystal is taken as perfectly ordered, and any mixing of its elements on one kind of site, as in a solid solution, would usually lower the conductivity, and greatly if their masses differ widely.", "Wavevectors q are in the reciprocal axes of the conventional cell.", "The values leave out spin–orbit coupling.", "The remaining notes are on the crystal's structure and ground state.", "r²SCAN+rVV10 puts Cu's and Ag's filled d levels too high, so such a compound's gap is typically 1 to 2 eV too narrow, and can close."], "caution": "Some of these results are doubtful; see the notes after them.", "structure": {"cell": {"a": 6.639, "c": 16.942}, "sites": [["Ag", "6c", 0, 0, 0.3036], ["Sn", "3a", 0, 0, 0], ["Cl", "18f", 0.0326, 0.3176, 0.0835]], "relaxed_in": "r²SCAN+rVV10", "starting_structure": "a calculated one, made by putting other elements into a structure from the Materials Project or the Crystallography Open Database and relaxing it with the learned potential PET-OMat"}, "values": {"conductivity_W_per_m_K": null}, "ground_state": {"method": "r²SCAN+rVV10", "program": "dft", "energy_above_hull_meV_per_atom": 0, "magnetic_order": "none"}, "notes_on_the_results": {"notes": ["The conductivity isn't settled, since in displacements as large as thermal motion's at 600 K the cubic forces are 30.2% of the harmonic ones, and we trust force constants of the lattice at rest only up to 30%. The fitted force constants give no imaginary phonon.", "Its phonons' widths are on average 33.2% of their frequencies, counting none as over 100%, where we trust this perturbation theory only up to 8%. Without four-phonon scattering, whose calculated rates are unsure once they are so high, the mean width would be 18.7%. Much of the heat would pass by tunnelling between modes, which this method overestimates in a crystal of weakly bound layers, chains or molecules. The solution itself came to 0.32 W/(m K), as a mean over directions. That and the figures below may be far off, and count as no values. In our tests, crystals that were too anharmonic mostly came out at 0.4 to 0.9 times their measured conductivities, but CuI at 4 times. The force constants were fitted to the forces in 158 randomly displaced supercells, with Born charges found by perturbation theory with r²SCAN.", "By direction, the solution came to 0.36 W/(m K) in the plane of a and b, and 0.24 along c. The lowest isn't settled, since much of it is tunnelling between modes, which this method overestimates across weakly bound layers or chains.", "The heat capacity is 1.70 MJ/(m³ K). In displacements as large as classical thermal motion's, the cubic forces are 30% of the harmonic ones. The strongest bonds set that figure, which says little of a loosely held atom. Over all the modes, most of which carry little heat, the phonons' widths are on average 33.2% of their frequencies, and would be 18.7% without four-phonon scattering. Four-phonon collisions make 45% of the scattering of those that carry the heat.", "Half of the heat is carried by phonons below 17 cm⁻¹, and nine tenths below 111, in a spectrum that reaches 318 and whose widest gap runs from 254 to 290. Half is carried by free paths of over 4.2 nm, in modes that hold 0.35% of the heat capacity. Half is carried by phonons that are faster than 1.3 km/s, and half by those that live longer than 2.4 ps. These medians follow whichever modes still carry the heat, so more scattering can raise them.", "By frequency, in steps of 20 cm⁻¹ from zero, the shares of the heat are 56, 19, 11, 1, 2, 1, 2, 2, 1 and 2%, with 4% above 200. By branch, counted from the lowest at each wavevector, the first 6 carry 31, 25, 17, 10, 3 and 1%, and the other 21 together 14%.", "These are the 8 modes with the largest shares of the heat on this mesh of 1,089 wavevectors, each with its number of equivalent wavevectors, its frequency, speed and lifetime, and their joint share: branch 1 at q = (1/11, 0, 0), ×6, 7 cm⁻¹, 1.3 km/s, 29 ps, 8.2%; branch 2 at q = (1/11, 0, 0), ×6, 9 cm⁻¹, 1.7 km/s, 13 ps, 6.1%; branch 1 at q = (0, 1/11, 1/3), ×6, 12 cm⁻¹, 1.6 km/s, 10 ps, 5.2%; branch 1 at q = (1/11, 0, 1/3), ×6, 12 cm⁻¹, 1.6 km/s, 8.7 ps, 4.0%; branch 2 at q = (1/11, 0, 1/3), ×6, 14 cm⁻¹, 1.6 km/s, 8.7 ps, 4.0%; branch 2 at q = (0, 1/11, 1/3), ×6, 14 cm⁻¹, 1.5 km/s, 7.0 ps, 3.1%; branch 3 at q = (0, 0, 1/3), ×2, 16 cm⁻¹, 2.1 km/s, 6.8 ps, 2.6%; branch 3 at q = (1/11, 0, 0), ×6, 16 cm⁻¹, 2.6 km/s, 2.0 ps, 2.4%. The modes nearest Γ also stand for the longer waves that the mesh misses, so their shares, and those of the lowest frequencies, depend on the mesh. The four-phonon rates are sampled at random, so the lifetime and share of a mode that is scattered mostly that way can be far off.", "It would be 30% higher without four-phonon scattering, the same with one isotope of each element, and the same by relaxation times. Tunnelling between modes gives 71% of it, or 0.23 W/(m K), which is left out of the shares of the heat above. Our own correction for the longest sound waves, which phono3py's mesh samples poorly, gives 5% of the conductivity. In grains of 100 nm, whose walls scatter every phonon, it is 0.31 W/(m K), or 97% as much. That includes 0.23 W/(m K) of tunnelling, which was calculated again with the walls' scattering added to the modes' widths. Of the heat in those grains, tunnelling aside, half is carried below 19 cm⁻¹ and nine tenths below 131, and the lowest three branches carry 70%. Tunnelling isn't calculated again for the mean values without four-phonon scattering and with one isotope of each element, but is held at 0.23 W/(m K).", "By the fitted force constants, the lowest optical mode at Γ is 25 cm⁻¹, moving the atoms mostly along c, with 95% of its kinetic energy on Ag; and the lowest mode of the waves that double the cell, at q = (0, 0, 3/2), is 24 cm⁻¹, moving the atoms mostly along c, with 93% of its kinetic energy on Ag. Under 40 cm⁻¹ the fit can be off by tens of cm⁻¹, and can hide a weak instability. A mode can be low because its atoms are heavy, so these shares needn't show which atom is held most loosely.", "At 600 K its phonons are strongly damped. Heat then also shifts their frequencies, which is left out, and can change the value by a third or more.", "A separate calculation of its harmonic spectrum, by frozen waves, found no imaginary mode at its own wavevectors.", "The remaining notes are on the crystal's structure and ground state.", "The crystal's relaxation moved far from the starting structure."]}, "run_times": {"this_property": ["Drawing of randomly displaced supercells: 1 s on 4 vCPUs (Intel Xeon).", "r²SCAN+rVV10 single point, 78 runs: from 10 s (27 atoms, 4 k-points) to 31 s (27 atoms, 2×2×2 k-mesh) on 4 vCPUs (Intel Xeon), summing to 26 min.", "r²SCAN+rVV10 single point, 84 runs: from 4 s (45 atoms, 4 k-points) to 38 s (45 atoms, 12 k-points) on 16 vCPUs, summing to 13 min.", "r²SCAN DFPT permittivity and Born charges with their ground state (9 atoms, 4×4×4 k-mesh, further k-points of its own for the field's response): 19 s on 4 vCPUs (Intel Xeon Platinum 8488C).", "phono3py and FourPhonon, phonon Boltzmann transport with three-phonon scattering and randomly sampled four-phonon processes, after a fit of force constants to given forces (9 atoms, 1,089 three-phonon q-points): 2.6 min on 16 vCPUs (Intel Xeon).", "Together these used 6.0 vCPU-hours."]}}